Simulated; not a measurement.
{"material": "amorphous SiO₂/largely crystalline HfO₂ with an oxide layer of 75% Y and 25% Lu", "family": "dipole layers between amorphous silica and largely crystalline hafnia", "design": {"dopant": "Y", "codopant": "Lu", "share": 25}, "added_cations_1e14_per_cm2": {"Lu": 1.81, "Y": 5.44}, "method": "Learned potentials made this structure. NEP89 quenched the two films, and PET-MAD relaxed them, and then, with every mass set to 25 u, melted the middle of the stack at 5000 K, held it at 3200 K for 4.5 ps, cooled it to 1400 K in 9 ps and then to 100 K, and relaxed it. r²SCAN at 500 eV (PAW, Γ point, dipole correction) then relaxed it for up to 12 steps, towards 0.12 eV/Å. Atoms tagged 0 stayed where the potentials put them, and those tagged 2 moved as one body. The undoped stacks' and crystalline oxides' values were calculated beforehand in the DFT code, with the same PAW files. A threshold shift is the vacuum step of a blank, which is the same stack with a layer of HfO₂, less this stack's.", "check_against_measurements": "This method missed its check: for six elements, differences between mean shifts were 0.32 V off, where 0.25 was allowed and predicting no change gives 0.44. That supports a large change's direction, and not its size. The other quantities are unchecked. No measured shift was compared for Lu. Measured with Y alone, in other stacks: −0.14 V for 0.1 nm of its oxide, and −0.22 V for 0.7 nm (Zheng et al., IEEE Transactions on Electron Devices, 2022).", "limits": "There is no silicon channel, gate metal or fixed charge, and the layer was put at the interface by hand. The potentials have no explicit long-range electrostatics. PET-MAD's energies favour large dipoles more than r²SCAN's do, so it probably exaggerates differences between layers. The slab's free faces can set its gap. The melt's height is fixed by an assumed volume for each oxide, which the added thickness mostly repeats.", "note": "This is one small glass. Its step scatters from glass to glass by 0.6 to 1.2 V, depending on the layer, so only the mean of many is a prediction. A state's shares are as the DFT code divides it among the atoms, and another division would give other shares.", "zero_of_the_shifts": "The blank only adds HfO₂ to HfO₂, which should shift nothing, yet its vacuum step lies 0.26 ± 0.05 V from that of the stack with no layer, for an unknown cause. So the zero of these shifts is unsure by about that much, and those from the blank were mostly more negative than the measured ones.", "threshold_shift_of_all_cells_V": {"mean": -0.288, "standard_error": 0.077, "cells": 128, "mean_from_the_stack_with_no_layer": -0.024}, "r2SCAN": {"vacuum_step_hafnia_less_silica_eV": -1.658, "slab_gap_eV": 4.289, "highest_filled_state_shares": {"O": 0.95, "Si": 0.03, "Hf": 0.01, "Y": 0.01, "Lu": 0.01}, "lowest_empty_state_shares": {"O": 0.46, "Si": 0.0, "Hf": 0.53, "Y": 0.01, "Lu": 0.0}, "threshold_shift_V": -0.119, "largest_force_left_eV_per_angstrom": 0.072, "dopants": {"Lu": {"effective_coordination_number": 4.93, "oxygen_bond_angstrom": 2.188, "share_of_its_oxygens_on_Si": 0.64, "share_of_its_oxygens_on_Hf": 0.36}, "Y": {"effective_coordination_number": 5.0, "oxygen_bond_angstrom": 2.269, "share_of_its_oxygens_on_Si": 0.52, "share_of_its_oxygens_on_Hf": 0.48}}, "Si_O_Si_bridges": 40, "oxygens_on_one_Si": 16, "O_O_bonds": 0}, "structure_from_the_learned_potentials": {"cell_angstrom": [10.5, 10.5, 30.0], "elements": "O O Si O Si Si Si O O O O Si O O O O O O O Si O Si O Si O Si Si O O Si O Si O O O O O Si O O Si O Si Si O O Si O O O O Si Si O O O Si O Si O O O O O O O O Si O Si Si O O O O O Hf O O Hf Hf Hf O O Hf O O O O O Hf O O Hf Hf Hf Hf O O O O O Hf O Hf O O O Hf O O O O O O O Hf Hf Hf Hf Hf O Hf Hf O O O O O O Hf O O Hf O O O Hf O O Hf O O O Y Y Lu O Y Y O O O O O O O O O Y O Lu O Y", "tags": "10101110010010010110101010010010010000111011101000000100111001110110001011212111111121122221121212111121122121122222111111212111111121111221111111111111111111111111", "positions_angstrom": [[3.419, 1.451, 10.256], [4.858, 1.587, 7.858], [4.964, 6.837, 9.717], [4.294, 5.002, 6.936], [10.282, 6.319, 11.394], [3.103, 2.165, 11.682], [5.387, 1.948, 15.683], [9.667, 4.363, 6.341], [8.791, 8.791, 8.484], [1.752, 1.583, 12.367], [9.619, 6.216, 8.004], [8.195, 3.984, 6.961], [4.243, 5.891, 10.8], [8.882, 0.385, 5.389], [7.023, 5.058, 6.605], [10.115, 4.99, 10.431], [2.601, 3.229, 6.125], [4.911, 7.309, 14.912], [7.879, 8.976, 11.67], [2.325, 1.642, 6.226], [4.554, 9.71, 15.208], [7.65, 1.052, 6.235], [1.863, 7.154, 15.077], [9.894, 7.629, 8.74], [5.385, 8.993, 12.779], [5.708, 5.776, 7.193], [1.197, 8.036, 6.465], [9.133, 2.766, 11.071], [0.794, 8.129, 8.062], [0.125, 5.529, 6.91], [5.787, 8.036, 10.391], [8.999, 10.402, 8.49], [2.305, 1.253, 7.829], [5.081, 4.358, 12.941], [0.942, 1.291, 5.483], [7.701, 0.554, 7.787], [5.988, 5.991, 8.781], [3.509, 1.893, 8.735], [4.275, 1.644, 12.639], [9.217, 0.434, 12.826], [3.874, 5.018, 12.099], [0.524, 9.231, 5.612], [6.467, 8.228, 11.835], [5.531, 8.704, 14.376], [3.274, 5.98, 13.273], [8.339, 3.732, 8.558], [2.124, 7.175, 13.44], [3.242, 3.494, 8.745], [4.696, 9.592, 7.301], [5.389, 7.23, 6.531], [7.774, 2.646, 6.182], [4.857, 0.524, 6.6], [4.173, 8.086, 7.209], [9.116, 6.196, 12.506], [3.883, 7.493, 8.703], [3.593, 0.827, 5.616], [8.78, 4.027, 10.15], [6.548, 7.985, 18.001], [7.663, 5.494, 12.439], [1.544, 5.079, 7.57], [6.196, 0.616, 5.702], [6.985, 0.937, 11.399], [2.913, 3.788, 11.627], [10.117, 7.524, 10.336], [0.556, 6.672, 5.844], [9.177, 0.22, 10.077], [1.072, 6.536, 12.333], [10.387, 0.167, 5.969], [2.803, 8.039, 6.348], [2.924, 4.26, 7.34], [8.294, 0.048, 11.461], [10.269, 0.291, 7.58], [4.996, 2.754, 21.378], [8.507, 0.984, 21.741], [6.096, 4.498, 22.787], [10.257, 3.006, 19.936], [1.822, 6.244, 23.764], [5.033, 6.226, 21.314], [1.13, 0.633, 15.104], [1.701, 6.481, 20.042], [0.485, 7.146, 16.579], [6.182, 10.029, 18.217], [6.468, 0.97, 19.521], [8.46, 7.989, 21.789], [9.507, 0.996, 23.542], [7.592, 2.956, 20.219], [2.678, 9.726, 21.916], [6.095, 0.998, 22.794], [8.293, 2.746, 23.888], [3.151, 7.996, 23.725], [6.984, 6.25, 22.169], [7.537, 6.261, 20.01], [2.72, 4.53, 20.011], [1.822, 9.742, 23.767], [4.086, 8.025, 21.896], [6.985, 2.747, 22.169], [1.711, 2.413, 19.872], [8.291, 6.24, 23.884], [8.288, 9.676, 19.709], [1.903, 6.154, 18.029], [7.124, 6.09, 16.219], [3.17, 7.915, 20.008], [9.509, 4.496, 23.529], [0.569, 0.635, 19.459], [6.599, 2.661, 18.355], [3.147, 0.994, 23.715], [0.07, 2.738, 22.825], [4.561, 6.206, 17.302], [6.985, 9.748, 22.172], [8.487, 4.599, 21.821], [2.566, 6.268, 21.914], [8.29, 9.742, 23.895], [0.069, 6.244, 22.828], [0.069, 9.742, 22.837], [6.094, 7.998, 22.796], [0.782, 4.491, 24.601], [4.055, 4.485, 21.855], [4.072, 0.94, 21.851], [7.948, 8.059, 16.345], [8.923, 4.505, 19.818], [3.337, 4.665, 17.926], [10.202, 5.412, 16.104], [9.507, 7.996, 23.537], [6.409, 5.956, 18.146], [3.149, 4.498, 23.713], [1.693, 8.806, 17.521], [2.119, 2.917, 17.963], [5.15, 9.704, 21.237], [9.79, 8.506, 15.555], [5.955, 3.478, 16.138], [2.239, 9.624, 19.292], [4.197, 9.58, 18.219], [0.782, 0.996, 24.611], [9.041, 1.13, 19.649], [7.873, 4.439, 18.056], [3.795, 1.868, 15.334], [0.642, 8.333, 20.034], [1.821, 2.743, 23.762], [0.78, 7.99, 24.609], [8.492, 1.92, 17.902], [9.2, 7.877, 19.804], [10.264, 5.953, 20.039], [3.119, 0.943, 19.964], [2.503, 2.69, 21.846], [9.442, 0.183, 15.151], [3.639, 8.161, 16.652], [4.926, 5.226, 15.022], [7.507, 4.726, 10.978], [8.503, 4.215, 15.736], [6.335, 2.468, 12.663], [7.117, 8.724, 14.641], [6.62, 6.731, 12.496], [7.773, 9.986, 16.857], [3.124, 4.41, 15.943], [7.583, 4.409, 13.644], [5.651, 1.24, 17.145], [2.48, 8.681, 13.105], [5.255, 4.222, 18.735], [6.466, 1.508, 14.568], [2.957, 0.138, 13.884], [9.916, 2.648, 14.775], [10.29, 2.23, 12.686], [9.301, 7.422, 17.867], [1.726, 2.656, 15.828]]}, "structure_after_r2SCAN": {"cell_angstrom": [10.5, 10.5, 30.0], "elements": "O O Si O Si Si Si O O O O Si O O O O O O O Si O Si O Si O Si Si O O Si O Si O O O O O Si O O Si O Si Si O O Si O O O O Si Si O O O Si O Si O O O O O O O O Si O Si Si O O O O O Hf O O Hf Hf Hf O O Hf O O O O O Hf O O Hf Hf Hf Hf O O O O O Hf O Hf O O O Hf O O O O O O O Hf Hf Hf Hf Hf O Hf Hf O O O O O O Hf O O Hf O O O Hf O O Hf O O O Y Y Lu O Y Y O O O O O O O O O Y O Lu O Y", "tags": "10101110010010010110101010010010010000111011101000000100111001110110001011212111111121122221121212111121122121122222111111212111111121111221111111111111111111111111", "positions_angstrom": [[3.383, 1.392, 10.229], [4.858, 1.587, 7.858], [4.952, 6.823, 9.703], [4.294, 5.002, 6.936], [10.261, 6.268, 11.376], [3.1, 2.106, 11.657], [5.372, 1.815, 15.546], [9.667, 4.363, 6.341], [8.791, 8.791, 8.484], [1.753, 1.529, 12.351], [9.619, 6.216, 8.004], [8.195, 3.984, 6.961], [4.204, 5.851, 10.739], [8.882, 0.385, 5.389], [7.023, 5.058, 6.605], [10.096, 4.926, 10.435], [2.601, 3.229, 6.125], [4.895, 7.224, 14.816], [7.886, 8.885, 11.624], [2.325, 1.642, 6.226], [4.52, 9.612, 15.165], [7.65, 1.052, 6.235], [1.868, 7.082, 14.977], [9.894, 7.629, 8.74], [5.357, 8.972, 12.726], [5.708, 5.776, 7.193], [1.197, 8.036, 6.465], [8.984, 2.735, 11.085], [0.794, 8.129, 8.062], [0.125, 5.529, 6.91], [5.768, 8.024, 10.364], [8.999, 10.402, 8.49], [2.305, 1.253, 7.829], [5.106, 4.266, 12.806], [0.942, 1.291, 5.483], [7.701, 0.554, 7.787], [5.988, 5.991, 8.781], [3.509, 1.893, 8.735], [4.294, 1.58, 12.572], [9.148, 0.373, 12.779], [3.875, 4.94, 12.016], [0.524, 9.231, 5.612], [6.445, 8.191, 11.804], [5.5, 8.634, 14.311], [3.286, 5.875, 13.213], [8.339, 3.732, 8.558], [2.148, 7.082, 13.353], [3.242, 3.494, 8.745], [4.696, 9.592, 7.301], [5.389, 7.23, 6.531], [7.774, 2.646, 6.182], [4.857, 0.524, 6.6], [4.173, 8.086, 7.209], [9.082, 6.18, 12.476], [3.883, 7.493, 8.703], [3.593, 0.827, 5.616], [8.738, 4.011, 10.143], [6.502, 7.857, 17.856], [7.631, 5.471, 12.398], [1.544, 5.079, 7.57], [6.196, 0.616, 5.702], [6.919, 0.795, 11.287], [2.892, 3.723, 11.566], [10.121, 7.485, 10.33], [0.556, 6.672, 5.844], [9.203, 0.202, 10.077], [1.064, 6.422, 12.301], [10.387, 0.167, 5.969], [2.803, 8.039, 6.348], [2.924, 4.26, 7.34], [8.259, -0.037, 11.412], [10.269, 0.291, 7.58], [4.997, 2.608, 21.18], [8.504, 0.87, 21.549], [6.093, 4.354, 22.585], [10.233, 2.858, 19.755], [1.819, 6.1, 23.561], [5.034, 6.082, 21.105], [1.117, 0.503, 14.99], [1.698, 6.337, 19.861], [0.468, 7.041, 16.447], [6.137, 9.898, 18.078], [6.531, 0.835, 19.353], [8.448, 7.822, 21.611], [9.504, 0.851, 23.339], [7.58, 2.838, 20.02], [2.664, 9.581, 21.702], [6.092, 0.853, 22.592], [8.29, 2.601, 23.686], [3.148, 7.852, 23.523], [6.981, 6.106, 21.966], [7.532, 6.117, 19.841], [2.719, 4.383, 19.828], [1.819, 9.597, 23.565], [4.086, 7.875, 21.695], [6.982, 2.602, 21.967], [1.686, 2.284, 19.684], [8.288, 6.096, 23.682], [8.276, 9.521, 19.615], [1.9, 6.023, 17.852], [7.096, 5.97, 16.075], [3.17, 7.76, 19.818], [9.506, 4.352, 23.326], [0.548, 0.494, 19.292], [6.592, 2.542, 18.166], [3.144, 0.85, 23.512], [0.067, 2.594, 22.623], [4.549, 6.074, 17.176], [6.982, 9.604, 21.97], [8.489, 4.451, 21.627], [2.572, 6.116, 21.725], [8.287, 9.598, 23.692], [0.066, 6.099, 22.626], [0.066, 9.597, 22.634], [6.091, 7.853, 22.593], [0.779, 4.347, 24.399], [4.051, 4.339, 21.658], [4.07, 0.807, 21.654], [7.923, 7.94, 16.213], [8.923, 4.368, 19.631], [3.331, 4.525, 17.75], [10.21, 5.291, 15.983], [9.504, 7.852, 23.335], [6.39, 5.829, 18.002], [3.146, 4.353, 23.511], [1.65, 8.669, 17.412], [2.083, 2.794, 17.783], [5.146, 9.561, 21.028], [9.762, 8.389, 15.425], [5.949, 3.335, 16.014], [2.223, 9.502, 19.166], [4.151, 9.472, 18.098], [0.778, 0.852, 24.408], [9.009, 0.998, 19.453], [7.86, 4.315, 17.885], [3.784, 1.74, 15.211], [0.641, 8.183, 19.921], [1.818, 2.599, 23.559], [0.777, 7.846, 24.406], [8.504, 1.809, 17.692], [9.215, 7.736, 19.658], [10.267, 5.804, 19.85], [3.104, 0.83, 19.786], [2.5, 2.559, 21.653], [9.422, 0.085, 15.095], [3.606, 8.014, 16.564], [4.987, 5.13, 14.898], [7.472, 4.751, 10.921], [8.516, 4.093, 15.623], [6.378, 2.373, 12.545], [7.088, 8.654, 14.548], [6.57, 6.69, 12.468], [7.772, 9.856, 16.768], [3.155, 4.285, 15.775], [7.562, 4.356, 13.575], [5.626, 1.1, 17.006], [2.512, 8.573, 12.974], [5.246, 4.078, 18.578], [6.463, 1.385, 14.439], [2.953, 0.02, 13.787], [9.925, 2.561, 14.672], [10.26, 2.14, 12.605], [9.279, 7.302, 17.724], [1.719, 2.554, 15.649]]}, "run_times": ["melt and quench of 2 cells with the learned potential PET-MAD, 64 runs (164 atoms): 2,551 to 5,134 s each on 4 vCPUs (AMD EPYC, Intel Xeon).", "r²SCAN relaxation, 128 runs (164 atoms): 140 to 786 s each on 16 vCPUs (AMD EPYC, Intel Xeon).", "HSE06 single point, 4 runs (164 atoms): 558 to 772 s each on 16 vCPUs (AMD EPYC)."]}